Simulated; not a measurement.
{"formula": "Ca2MgAu4Si3", "space_group": "P-4m2", "property": "optical response and colour of a metal", "method": {"name": "r²SCAN", "program": "dft", "known_error": "In our tests on 21 metals, its reflectance near 633 nm missed the measured one by 4 percentage points in the median, but by 19 to 28 in copper, TiN and AuAl₂, and in an earlier test by 38 in VN."}, "notes": ["The spectrum is that of independent particles, without local fields or spin–orbit coupling. The free electrons' damping isn't calculated, but taken as 0.1 eV. The transitions between bands are smeared by 0.1 eV, and their lifetimes, which would smooth peaks and dips, are left out.", "A reflectance is a flat surface's at normal incidence, and the colour is that of its mirror reflection in daylight. They and ε are means over polarisations. The film is free-standing and has that mean ε, and the sunlight is AM1.5G. The sphere is far smaller than the wavelength, and a value for a range is a mean over photon energy. The dip is the lowest clear local minimum from 390 to 750 nm, and its place is only rough.", "r²SCAN puts the filled d bands of Au too high, so any transitions from them begin too low, in a true metal by some tenths of an eV.", "The lowest plasmon is taken as the first energy at which ε₁ rises through zero with an ε₂ under 2, or under 5 if that zero is sharp. The strongest peak of energy loss can lie far higher. Over 8 eV ε₁ often grazes zero, so the plasmon can be many eV wide, and another zero could have counted. Its energy hasn't been tested against measurement."], "values": {"unscreened_plasma_energy_of_free_electrons_eV": 5.28, "least_unscreened_plasma_energy_over_polarisations_eV": 5.06, "polarisation_of_plasmon_and_onset": "along c", "lowest_plasmon_eV": 13.82, "interband_onset_eV": null, "reflectance_percent": {"450 nm": 45, "550 nm": 49, "633 nm": 50, "650 nm": 51}, "permittivity_at_633_nm": {"ε1": -3.4, "ε2": 11}, "dip_in_reflectance": {"wavelength_nm": 470, "reflectance_percent": 43}, "interband_ε2": {"0.5 eV": 56, "0.75 eV": 33, "1 eV": 18, "1.25 eV": 16, "1.5 eV": 14, "2 eV": 11, "3 eV": 13, "5 eV": 5.9}, "plasmonic_quality_−ε1/ε2_at_633_nm": 0.32, "colour_CIELAB": {"L*": 76, "a*": 0, "b*": 4, "C*": 4}, "sunlight_absorbed_by_an_opaque_piece_percent": 39, "daylight_through_a_10_nm_film_percent": 41, "width_of_hyperbolic_range_eV": 0.0, "absorption_of_a_small_sphere_in_water_um2_per_um3": {"400 to 700 nm": 21, "700 to 1350 nm": 7.5}, "mean_interband_ε2_from_800_to_2500_nm": 24}, "structure": {"cell": {"a": 4.284, "c": 10.64}, "sites": [["Ca", "2g", 0, 0.5, 0.262], ["Mg", "1a", 0, 0, 0], ["Au", "1c", 0.5, 0.5, 0.5], ["Au", "1d", 0, 0, 0.5], ["Au", "2g", 0, 0.5, 0.8577], ["Si", "1b", 0.5, 0.5, 0], ["Si", "2g", 0, 0.5, 0.6314]], "relaxed_in": "r²SCAN", "starting_structure": "a calculated one from the Alexandria database"}, "ground_state": {"method": "r²SCAN", "program": "dft", "energy_above_hull_meV_per_atom": 40, "magnetic_order": "none"}, "notes_on_the_results": {"notes": ["The free electrons' plasma energy is 5.28 eV (5.1 across c and 5.7 along c). The plasmon is given for light polarised along c, where the crystal conducts best. That polarisation's ε₁ first rises through zero at 8.01 eV, but with an ε₂ of 2.7 that is too damped to count as a plasmon. With such a loss a zero counts only if its width is under a fifth of its energy, and this one's width is 5.62 eV. The lowest zero that is sharp, or has little loss, is the plasmon at 13.82 eV.", "Up to 8 eV, the mean ε₂ of the transitions between bands has a local peak of 16 at 2.8 eV. For light polarised along c, the ε₂ of the transitions between bands is already over 1 at 0.3 eV, the lowest energy that is looked at, so no onset is given. A clear window, in which it stays under 1 just above the plasmon, is looked for only where the plasmon lies under 5 eV.", "At 633 nm, by axis, ε is 1.3 + 9.9i across c and −13 + 13i along c. Depending on the polarisation, it reflects 40% across c and 71% along c, a contrast of 31 points.", "Between 0.5 and 5 eV, a small sphere of it in water absorbs with its most prominent peak at 2.56 eV, where its cross-section for each volume is 28 μm² per μm³ and ε is −3.5 + 5.0i for the polarisation that absorbs most. By 5 eV that cross-section has risen further, to 68. The sphere's plasmon needs ε₁ near −3.5 and a small ε₂.", "From 1.89 eV to 2.85 eV, ε₁ is negative for one polarisation and positive for another, and that is the widest of several such stretches. But to count as hyperbolic it has to be larger in size than ε₂ in both, and no such range is 0.05 eV wide. Within that stretch it comes nearest at 2.36 eV, where ε is 5.0 + 12i across c and −7.5 + 5.6i along c."]}, "run_times": {"this_property": ["r²SCAN single point with independent-particle optics (10 atoms, 294 k-points, 147-point k-mesh for the optics, 129 bands, k·p interpolation between the k-points): 86 s on 4 vCPUs (AMD EPYC)."]}}